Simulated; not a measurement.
{"material": "amorphous Hf₀.₆Ge₀.₄O₂ on GaN", "family": "amorphous insulators on GaN and silicon carbide", "design": {"channel": "GaN", "host": "Hf", "guest": "Ge", "share": 0.4, "nitrogen": 0}, "what": "one periodic stack of amorphous Hf₀.₆Ge₀.₄O₂ and GaN(0001), with two interfaces", "formula": "Ga120Hf22Ge15H18N120O83", "method": "Quenched from the melt with the learned potential PET-MAD, and partly relaxed in r²SCAN with the channel's inner planes held. The barriers use this stack's line-up, HSE06 edges for the channel, and dielectric-dependent PBE0 edges for the vibrating glass. The channel is two mirrored halves, whose backs are capped with hydrogen and face each other across a gap.", "check_against_measurements": {"summary": "Barriers for holes were compared with 18 photoemission values from three groups, mostly of simple oxides on GaN. A change of insulator within one group's values was 0.63 eV off, against 1.03 eV for predicting no change, but among the metal oxides alone it was hardly better than predicting no change. Barriers for electrons failed the same check (1.6 eV off, no better than no change), and oxynitrides, the interface's own dipole and the other properties are unchecked.", "properties": {"barrier for holes": {"bar": "missed, with an error in a change of 0.63 eV, where 0.5 was allowed and predicting no change gives 1.03", "least_change_taken_as_resolved": "0.65 eV"}}, "failed": {"barrier for electrons": "an error in a change of 1.63 eV, against a bar of 0.50 and 1.60 for predicting no change"}}, "known_limit": "Against 12 measured cases on GaN and SiC, ten of this method's conduction edges were within about 0.8 eV, as often high as low. MgO's was about 3 eV too low, and that of an oxide of Al and Ti 1.5 eV too high. So a change in the barrier for electrons between insulators was no better than predicting none.", "caveats": ["By our own rule, a cell is partly crystallised if its cations' strongest Bragg peak is over half a perfect crystal's. Glassy ones have 0.15 to 0.4 of it, and some lie between.", "The hybrid's gaps of these glasses can miss those of real films by about 2 eV either way. Silica's is 9.9 eV against a measured 8.9 (Afanas'ev and Stesmans, 2000), and MgO's barriers on GaN are 2.3 eV for holes and 0.1 for electrons, against a measured 1.2 and 2.8 (Supardan and colleagues, 2019)."], "against_photoemission": "This very pair wasn't compared. In the check's HfO₂ on GaN, the barrier for holes is 0.31 eV above the median of 2 series of measurements (whose values span 1.3 eV). This design may miss by another amount.", "quench_ps": 14.4, "partly_crystallised": false, "strongest_bragg_peak_of_the_cations": 0.259, "barriers_ev": {"electrons": 1.697, "holes": 1.386}, "r2scan_gap_at_one_k_point_ev": 1.737, "largest_force_left_ev_angstrom": 0.051, "structure_from_learned_potential": {"lattice_angstrom": [[9.567, 5.524, 0.0], [-9.567, 5.524, 0.0], [0.0, 0.0, 46.284]], "sites_fractional": [["Ga", 0.0014, 0.5018, 0.607], ["Ga", 0.1618, 0.8335, 0.604], ["Ga", 0.9995, 0.0032, 0.6027], ["Ga", 0.1724, 0.3426, 0.6079], ["Ga", 0.3385, 0.673, 0.6054], ["Ga", 0.332, 0.1669, 0.6055], ["Ga", 0.5007, 0.5022, 0.6021], ["Ga", 0.67, 0.8388, 0.6055], ["Ga", 0.4986, 0.0052, 0.6054], ["Ga", 0.6654, 0.3353, 0.6071], ["Ga", 0.8319, 0.6676, 0.6054], ["Ga", 0.8384, 0.1679, 0.6083], ["N", 0.1689, 0.6689, 0.5927], ["N", 0.3304, 1.0, 0.5916], ["N", 0.1685, 0.1733, 0.5928], ["N", 0.3346, 0.5054, 0.5911], ["N", 0.5037, 0.8404, 0.5923], ["N", 0.4982, 0.3324, 0.5916], ["N", 0.6687, 0.672, 0.5917], ["N", 0.8337, 0.0034, 0.5912], ["N", 0.671, 0.1703, 0.5937], ["N", 0.8329, 0.5003, 0.5927], ["N", 0.9954, 0.8337, 0.5907], ["N", 0.0025, 0.3359, 0.5938], ["Ga", 0.1669, 0.6664, 0.5502], ["Ga", 0.3332, 0.0, 0.5496], ["Ga", 0.1677, 0.1687, 0.5502], ["Ga", 0.3325, 0.5003, 0.5495], ["Ga", 0.5005, 0.8342, 0.55], ["Ga", 0.5, 0.3325, 0.5497], ["Ga", 0.6678, 0.6682, 0.5496], ["Ga", 0.8329, 0.0008, 0.5496], ["Ga", 0.6681, 0.1675, 0.5509], ["Ga", 0.8332, 0.4996, 0.5504], ["Ga", 0.999, 0.8329, 0.5491], ["Ga", 0.0003, 0.3333, 0.551], ["N", 0.0, 0.5, 0.5363], ["N", 0.1667, 0.8333, 0.5363], ["N", 0.0, 0.0, 0.5363], ["N", 0.1667, 0.3333, 0.5363], ["N", 0.3333, 0.6667, 0.5363], ["N", 0.3333, 0.1667, 0.5363], ["N", 0.5, 0.5, 0.5363], ["N", 0.6667, 0.8333, 0.5363], ["N", 0.5, 0.0, 0.5363], ["N", 0.6667, 0.3333, 0.5363], ["N", 0.8333, 0.6667, 0.5363], ["N", 0.8333, 0.1667, 0.5363], ["Ga", 0.0, 0.5, 0.494], ["Ga", 0.1667, 0.8333, 0.494], ["Ga", 0.0, 0.0, 0.494], ["Ga", 0.1667, 0.3333, 0.494], ["Ga", 0.3333, 0.6667, 0.494], ["Ga", 0.3333, 0.1667, 0.494], ["Ga", 0.5, 0.5, 0.494], ["Ga", 0.6667, 0.8333, 0.494], ["Ga", 0.5, 0.0, 0.494], ["Ga", 0.6667, 0.3333, 0.494], ["Ga", 0.8333, 0.6667, 0.494], ["Ga", 0.8333, 0.1667, 0.494], ["N", 0.1667, 0.6667, 0.4801], ["N", 0.3333, 1.0, 0.4801], ["N", 0.1667, 0.1667, 0.4801], ["N", 0.3333, 0.5, 0.4801], ["N", 0.5, 0.8333, 0.4801], ["N", 0.5, 0.3333, 0.4801], ["N", 0.6667, 0.6667, 0.4801], ["N", 0.8333, 1.0, 0.4801], ["N", 0.6667, 0.1667, 0.4801], ["N", 0.8333, 0.5, 0.4801], ["N", 0.0, 0.8333, 0.4801], ["N", 1.0, 0.3333, 0.4801], ["Ga", 0.1667, 0.6667, 0.4379], ["Ga", 0.3333, 1.0, 0.4379], ["Ga", 0.1667, 0.1667, 0.4379], ["Ga", 0.3333, 0.5, 0.4379], ["Ga", 0.5, 0.8333, 0.4379], ["Ga", 0.5, 0.3333, 0.4379], ["Ga", 0.6667, 0.6667, 0.4379], ["Ga", 0.8333, 1.0, 0.4379], ["Ga", 0.6667, 0.1667, 0.4379], ["Ga", 0.8333, 0.5, 0.4379], ["Ga", 0.0, 0.8333, 0.4379], ["Ga", 1.0, 0.3333, 0.4379], ["N", 0.0, 0.5, 0.424], ["N", 0.1667, 0.8333, 0.424], ["N", 0.0, 0.0, 0.424], ["N", 0.1667, 0.3333, 0.424], ["N", 0.3333, 0.6667, 0.424], ["N", 0.3333, 0.1667, 0.424], ["N", 0.5, 0.5, 0.424], ["N", 0.6667, 0.8333, 0.424], ["N", 0.5, 0.0, 0.424], ["N", 0.6667, 0.3333, 0.424], ["N", 0.8333, 0.6667, 0.424], ["N", 0.8333, 0.1667, 0.424], ["Ga", 0.0, 0.5, 0.3817], ["Ga", 0.1667, 0.8333, 0.3817], ["Ga", 0.0, 0.0, 0.3817], ["Ga", 0.1667, 0.3333, 0.3817], ["Ga", 0.3333, 0.6667, 0.3817], ["Ga", 0.3333, 0.1667, 0.3817], ["Ga", 0.5, 0.5, 0.3817], ["Ga", 0.6667, 0.8333, 0.3817], ["Ga", 0.5, 0.0, 0.3817], ["Ga", 0.6667, 0.3333, 0.3817], ["Ga", 0.8333, 0.6667, 0.3817], ["Ga", 0.8333, 0.1667, 0.3817], ["N", 0.1667, 0.6667, 0.3679], ["N", 0.3333, 1.0, 0.3679], ["N", 0.1667, 0.1667, 0.3679], ["N", 0.3333, 0.5, 0.3679], ["N", 0.5, 0.8333, 0.3679], ["N", 0.5, 0.3333, 0.3679], ["N", 0.6667, 0.6667, 0.3679], ["N", 0.8333, 1.0, 0.3679], ["N", 0.6667, 0.1667, 0.3679], ["N", 0.8333, 0.5, 0.3679], ["N", 0.0, 0.8333, 0.3679], ["N", 1.0, 0.3333, 0.3679], ["H", 0.3333, 1.0, 0.3459], ["H", 0.1667, 0.1667, 0.3459], ["H", 0.3333, 0.5, 0.3459], ["H", 0.5, 0.8333, 0.3459], ["H", 0.6667, 0.6667, 0.3459], ["H", 0.6667, 0.1667, 0.3459], ["H", 0.8333, 0.5, 0.3459], ["H", 0.0, 0.8333, 0.3459], ["H", 1.0, 0.3333, 0.3459], ["Ga", 0.0008, 0.4974, 0.001], ["Ga", 0.1644, 0.8255, 0.9997], ["Ga", 0.9984, 0.9937, 0.0018], ["Ga", 0.1696, 0.329, 0.001], ["Ga", 0.3342, 0.6648, 0.0001], ["Ga", 0.3336, 0.1597, 0.9997], ["Ga", 0.5024, 0.4976, 0.002], ["Ga", 0.6635, 0.8295, 0.0002], ["Ga", 0.4977, 0.9933, 0.9977], ["Ga", 0.6696, 0.3298, 0.9973], ["Ga", 0.8359, 0.6669, 0.9997], ["Ga", 0.836, 0.1661, 1.0], ["N", 0.1673, 0.6629, 0.0145], ["N", 0.3319, 0.993, 0.0131], ["N", 0.1679, 0.1612, 0.0146], ["N", 0.3337, 0.4976, 0.0138], ["N", 0.4986, 0.831, 0.0142], ["N", 0.5022, 0.3278, 0.0132], ["N", 0.6694, 0.6655, 0.0142], ["N", 0.8312, 0.997, 0.0138], ["N", 0.6656, 0.1611, 0.0123], ["N", 0.8328, 0.4984, 0.0132], ["N", 0.0014, 0.8299, 0.0144], ["N", 0.0031, 0.3312, 0.0144], ["Ga", 0.167, 0.6665, 0.0562], ["Ga", 0.3334, 0.9989, 0.0555], ["Ga", 0.1673, 0.166, 0.0564], ["Ga", 0.3332, 0.5001, 0.0562], ["Ga", 0.4998, 0.8337, 0.0559], ["Ga", 0.5008, 0.332, 0.0556], ["Ga", 0.6676, 0.6671, 0.0562], ["Ga", 0.8326, 0.9997, 0.056], ["Ga", 0.666, 0.1657, 0.0551], ["Ga", 0.8327, 0.4996, 0.0556], ["Ga", 0.0004, 0.8326, 0.0563], ["Ga", 0.0004, 0.3331, 0.0563], ["N", 0.0, 0.5, 0.0699], ["N", 0.1667, 0.8333, 0.0699], ["N", 0.0, 0.0, 0.0699], ["N", 0.1667, 0.3333, 0.0699], ["N", 0.3333, 0.6667, 0.0699], ["N", 0.3333, 0.1667, 0.0699], ["N", 0.5, 0.5, 0.0699], ["N", 0.6667, 0.8333, 0.0699], ["N", 0.5, 0.0, 0.0699], ["N", 0.6667, 0.3333, 0.0699], ["N", 0.8333, 0.6667, 0.0699], ["N", 0.8333, 0.1667, 0.0699], ["Ga", 0.0, 0.5, 0.1122], ["Ga", 0.1667, 0.8333, 0.1122], ["Ga", 0.0, 0.0, 0.1122], ["Ga", 0.1667, 0.3333, 0.1122], ["Ga", 0.3333, 0.6667, 0.1122], ["Ga", 0.3333, 0.1667, 0.1122], ["Ga", 0.5, 0.5, 0.1122], ["Ga", 0.6667, 0.8333, 0.1122], ["Ga", 0.5, 0.0, 0.1122], ["Ga", 0.6667, 0.3333, 0.1122], ["Ga", 0.8333, 0.6667, 0.1122], ["Ga", 0.8333, 0.1667, 0.1122], ["N", 0.1667, 0.6667, 0.1261], ["N", 0.3333, 1.0, 0.1261], ["N", 0.1667, 0.1667, 0.1261], ["N", 0.3333, 0.5, 0.1261], ["N", 0.5, 0.8333, 0.1261], ["N", 0.5, 0.3333, 0.1261], ["N", 0.6667, 0.6667, 0.1261], ["N", 0.8333, 1.0, 0.1261], ["N", 0.6667, 0.1667, 0.1261], ["N", 0.8333, 0.5, 0.1261], ["N", 0.0, 0.8333, 0.1261], ["N", 1.0, 0.3333, 0.1261], ["Ga", 0.1667, 0.6667, 0.1683], ["Ga", 0.3333, 1.0, 0.1683], ["Ga", 0.1667, 0.1667, 0.1683], ["Ga", 0.3333, 0.5, 0.1683], ["Ga", 0.5, 0.8333, 0.1683], ["Ga", 0.5, 0.3333, 0.1683], ["Ga", 0.6667, 0.6667, 0.1683], ["Ga", 0.8333, 1.0, 0.1683], ["Ga", 0.6667, 0.1667, 0.1683], ["Ga", 0.8333, 0.5, 0.1683], ["Ga", 0.0, 0.8333, 0.1683], ["Ga", 1.0, 0.3333, 0.1683], ["N", 0.0, 0.5, 0.1822], ["N", 0.1667, 0.8333, 0.1822], ["N", 0.0, 0.0, 0.1822], ["N", 0.1667, 0.3333, 0.1822], ["N", 0.3333, 0.6667, 0.1822], ["N", 0.3333, 0.1667, 0.1822], ["N", 0.5, 0.5, 0.1822], ["N", 0.6667, 0.8333, 0.1822], ["N", 0.5, 0.0, 0.1822], ["N", 0.6667, 0.3333, 0.1822], ["N", 0.8333, 0.6667, 0.1822], ["N", 0.8333, 0.1667, 0.1822], ["Ga", 0.0, 0.5, 0.2245], ["Ga", 0.1667, 0.8333, 0.2245], ["Ga", 0.0, 0.0, 0.2245], ["Ga", 0.1667, 0.3333, 0.2245], ["Ga", 0.3333, 0.6667, 0.2245], ["Ga", 0.3333, 0.1667, 0.2245], ["Ga", 0.5, 0.5, 0.2245], ["Ga", 0.6667, 0.8333, 0.2245], ["Ga", 0.5, 0.0, 0.2245], ["Ga", 0.6667, 0.3333, 0.2245], ["Ga", 0.8333, 0.6667, 0.2245], ["Ga", 0.8333, 0.1667, 0.2245], ["N", 0.1667, 0.6667, 0.2383], ["N", 0.3333, 1.0, 0.2383], ["N", 0.1667, 0.1667, 0.2383], ["N", 0.3333, 0.5, 0.2383], ["N", 0.5, 0.8333, 0.2383], ["N", 0.5, 0.3333, 0.2383], ["N", 0.6667, 0.6667, 0.2383], ["N", 0.8333, 1.0, 0.2383], ["N", 0.6667, 0.1667, 0.2383], ["N", 0.8333, 0.5, 0.2383], ["N", 0.0, 0.8333, 0.2383], ["N", 1.0, 0.3333, 0.2383], ["H", 0.3333, 1.0, 0.2603], ["H", 0.1667, 0.1667, 0.2603], ["H", 0.3333, 0.5, 0.2603], ["H", 0.5, 0.8333, 0.2603], ["H", 0.6667, 0.6667, 0.2603], ["H", 0.6667, 0.1667, 0.2603], ["H", 0.8333, 0.5, 0.2603], ["H", 0.0, 0.8333, 0.2603], ["H", 1.0, 0.3333, 0.2603], ["O", 0.9948, 0.6507, 0.9148], ["Hf", 0.5495, 0.9083, 0.6724], ["Hf", 0.7145, 0.0931, 0.7332], ["Hf", 0.5519, 0.3019, 0.8846], ["Hf", 0.1458, 0.9869, 0.6685], ["O", 0.4835, 0.0104, 0.6455], ["O", 0.4671, 0.2134, 0.847], ["O", 0.1324, 0.9358, 0.9175], ["O", 0.3291, 0.819, 0.9161], ["O", 0.7393, 0.1232, 0.7783], ["O", 0.0049, 0.5221, 0.6464], ["Hf", 0.6811, 0.4353, 0.7335], ["O", 0.5363, 0.116, 0.8998], ["O", 0.6343, 0.9348, 0.9148], ["Hf", 0.7833, 0.0509, 0.8211], ["Ge", 0.0093, 0.1485, 0.9483], ["Ge", 0.0422, 0.0052, 0.8095], ["O", 0.9861, 0.8008, 0.7378], ["O", 0.7964, 0.8291, 0.7542], ["Hf", 0.1285, 0.7153, 0.8261], ["O", 0.8131, 0.5382, 0.6981], ["O", 0.984, 0.9901, 0.9616], ["O", 0.696, 0.3778, 0.8034], ["O", 0.0121, 0.4988, 0.9614], ["O", 0.9979, 0.3523, 0.758], ["Ge", 0.2929, 0.1091, 0.7375], ["O", 0.1111, 0.8267, 0.6425], ["O", 0.6227, 0.7997, 0.9615], ["O", 0.8226, 0.7424, 0.9079], ["O", 0.6932, 0.7077, 0.6981], ["O", 0.176, 0.2919, 0.9611], ["Hf", 0.0982, 0.4113, 0.8293], ["O", 0.4201, 0.2607, 0.7528], ["Hf", 0.1858, 0.5531, 0.7668], ["O", 0.032, 0.1556, 0.9116], ["O", 0.3024, 0.1038, 0.6989], ["O", 0.2885, 0.948, 0.7452], ["O", 0.7358, 0.6581, 0.804], ["O", 0.1178, 0.0726, 0.7444], ["O", 0.836, 0.5624, 0.7607], ["Ge", 0.9892, 0.7941, 0.9352], ["O", 0.7048, 0.3262, 0.9588], ["Hf", 0.5473, 0.7017, 0.7256], ["Ge", 0.4862, 0.8193, 0.9369], ["Ge", 0.9433, 0.942, 0.7314], ["O", 0.2121, 0.3839, 0.6469], ["O", 0.8269, 0.2126, 0.9047], ["O", 0.8829, 0.1924, 0.9602], ["O", 0.0297, 0.5277, 0.7978], ["Hf", 0.3696, 0.3337, 0.935], ["O", 0.8396, 0.6983, 0.9597], ["O", 0.8939, 0.2738, 0.8197], ["O", 0.9107, 0.098, 0.7343], ["Hf", 0.3929, 0.4281, 0.7701], ["O", 0.1292, 0.8154, 0.6928], ["O", 0.5584, 0.4571, 0.9119], ["O", 0.9972, 0.0052, 0.6432], ["Ge", 0.8535, 0.0047, 0.6644], ["O", 0.2236, 0.1066, 0.812], ["O", 0.3161, 0.1321, 0.6456], ["O", 0.0702, 0.4501, 0.9108], ["O", 0.2627, 0.9054, 0.8397], ["Hf", 0.8421, 0.6063, 0.8819], ["O", 0.0976, 0.2941, 0.8604], ["Ge", 0.8536, 0.7207, 0.7749], ["Hf", 0.4748, 0.8985, 0.7844], ["O", 0.1359, 0.6424, 0.7341], ["O", 0.3817, 0.6876, 0.6452], ["O", 0.8593, 0.1517, 0.6476], ["O", 0.6286, 0.3288, 0.646], ["O", 0.7661, 0.4093, 0.8972], ["O", 0.5033, 0.4931, 0.9624], ["O", 0.6043, 0.8835, 0.8089], ["Hf", 0.6407, 0.5425, 0.6749], ["O", 0.5047, 0.5183, 0.6419], ["O", 0.9069, 0.9714, 0.8328], ["O", 0.2157, 0.3404, 0.7447], ["O", 0.5715, 0.9021, 0.7457], ["O", 0.4711, 0.4299, 0.808], ["O", 0.7383, 0.9882, 0.6944], ["Hf", 0.8548, 0.3594, 0.9322], ["O", 0.0016, 0.1246, 0.7898], ["O", 0.7233, 0.2833, 0.7417], ["O", 0.2868, 0.3988, 0.9065], ["O", 0.434, 0.5271, 0.6933], ["Ge", 0.6703, 0.0732, 0.8932], ["O", 0.692, 0.0563, 0.8565], ["Hf", 0.4954, 0.1813, 0.6728], ["O", 0.3435, 0.1531, 0.9597], ["Ge", 0.3618, 0.5289, 0.6601], ["O", 0.5728, 0.0829, 0.6979], ["O", 0.1368, 0.796, 0.9596], ["O", 0.4454, 0.766, 0.6997], ["Ge", 0.1142, 0.326, 0.8969], ["O", 0.3677, 0.1927, 0.9063], ["Ge", 0.3578, 0.0737, 0.8256], ["Hf", 0.6354, 0.6521, 0.9335], ["O", 0.4701, 0.9645, 0.9578], ["O", 0.2269, 0.436, 0.7971], ["O", 0.3262, 0.6744, 0.9602], ["Ge", 0.6414, 0.487, 0.8185], ["O", 0.4889, 0.6765, 0.9174], ["O", 0.6618, 0.4925, 0.8563], ["O", 0.3926, 0.6125, 0.7567], ["O", 0.1691, 0.5917, 0.8483], ["Ge", 0.0506, 0.2222, 0.7572], ["Hf", 0.3361, 0.0114, 0.9279], ["Hf", 0.8335, 0.3427, 0.7847], ["O", 0.6901, 0.8694, 0.6461], ["Ge", 0.1418, 0.7986, 0.7308], ["O", 0.8166, 0.6475, 0.6461], ["Hf", 0.9705, 0.6431, 0.6693], ["Hf", 0.1638, 0.6403, 0.9333], ["O", 0.5725, 0.5347, 0.746], ["O", 0.9673, 0.9647, 0.6927], ["O", 0.0145, 0.8422, 0.7939], ["O", 0.2757, 0.7409, 0.7896], ["O", 0.4531, 0.0558, 0.7971], ["O", 0.961, 0.6748, 0.8484], ["O", 0.5533, 0.356, 0.6974]]}, "structure_after_r2scan": {"lattice_angstrom": [[9.567, 5.524, 0.0], [-9.567, 5.524, 0.0], [0.0, 0.0, 46.284]], "sites_fractional": [["Ga", 0.0003, 0.5013, 0.6072], ["Ga", 0.1614, 0.8338, 0.6043], ["Ga", 0.9983, 0.0027, 0.603], ["Ga", 0.1711, 0.342, 0.6081], ["Ga", 0.3373, 0.6725, 0.6058], ["Ga", 0.3309, 0.1666, 0.6058], ["Ga", 0.4995, 0.5019, 0.6023], ["Ga", 0.6686, 0.8384, 0.6058], ["Ga", 0.4977, 0.0051, 0.6058], ["Ga", 0.6643, 0.3348, 0.6075], ["Ga", 0.8309, 0.6674, 0.6054], ["Ga", 0.8374, 0.1676, 0.6086], ["N", 0.1681, 0.6689, 0.5928], ["N", 0.3299, 0.0002, 0.5916], ["N", 0.1675, 0.173, 0.5928], ["N", 0.3335, 0.5052, 0.5912], ["N", 0.5026, 0.8399, 0.5925], ["N", 0.4974, 0.3323, 0.5918], ["N", 0.6676, 0.6717, 0.5918], ["N", 0.8324, 0.0029, 0.5913], ["N", 0.6701, 0.1701, 0.5938], ["N", 0.8319, 0.5001, 0.5928], ["N", 0.9948, 0.8336, 0.5908], ["N", 0.0016, 0.3356, 0.5938], ["Ga", 0.1668, 0.6665, 0.5503], ["Ga", 0.3331, 0.0001, 0.5497], ["Ga", 0.1676, 0.1687, 0.5503], ["Ga", 0.3323, 0.5003, 0.5496], ["Ga", 0.5004, 0.8343, 0.5502], ["Ga", 0.4999, 0.3324, 0.5498], ["Ga", 0.6677, 0.6683, 0.5497], ["Ga", 0.8327, 0.0008, 0.5497], ["Ga", 0.6681, 0.1676, 0.551], ["Ga", 0.833, 0.4995, 0.5505], ["Ga", 0.9989, 0.8329, 0.5492], ["Ga", 0.0002, 0.3333, 0.5511], ["N", 0.0, 0.5, 0.5363], ["N", 0.1667, 0.8333, 0.5363], ["N", 0.0, 0.0, 0.5363], ["N", 0.1667, 0.3333, 0.5363], ["N", 0.3333, 0.6667, 0.5363], ["N", 0.3333, 0.1667, 0.5363], ["N", 0.5, 0.5, 0.5363], ["N", 0.6667, 0.8333, 0.5363], ["N", 0.5, 0.0, 0.5363], ["N", 0.6667, 0.3333, 0.5363], ["N", 0.8333, 0.6667, 0.5363], ["N", 0.8333, 0.1667, 0.5363], ["Ga", 0.0, 0.5, 0.494], ["Ga", 0.1667, 0.8333, 0.494], ["Ga", 0.0, 0.0, 0.494], ["Ga", 0.1667, 0.3333, 0.494], ["Ga", 0.3333, 0.6667, 0.494], ["Ga", 0.3333, 0.1667, 0.494], ["Ga", 0.5, 0.5, 0.494], ["Ga", 0.6667, 0.8333, 0.494], ["Ga", 0.5, 0.0, 0.494], ["Ga", 0.6667, 0.3333, 0.494], ["Ga", 0.8333, 0.6667, 0.494], ["Ga", 0.8333, 0.1667, 0.494], ["N", 0.1667, 0.6667, 0.4801], ["N", 0.3333, 1.0, 0.4801], ["N", 0.1667, 0.1667, 0.4801], ["N", 0.3333, 0.5, 0.4801], ["N", 0.5, 0.8333, 0.4801], ["N", 0.5, 0.3333, 0.4801], ["N", 0.6667, 0.6667, 0.4801], ["N", 0.8333, 1.0, 0.4801], ["N", 0.6667, 0.1667, 0.4801], ["N", 0.8333, 0.5, 0.4801], ["N", 0.0, 0.8333, 0.4801], ["N", 1.0, 0.3333, 0.4801], ["Ga", 0.1667, 0.6667, 0.4379], ["Ga", 0.3333, 1.0, 0.4379], ["Ga", 0.1667, 0.1667, 0.4379], ["Ga", 0.3333, 0.5, 0.4379], ["Ga", 0.5, 0.8333, 0.4379], ["Ga", 0.5, 0.3333, 0.4379], ["Ga", 0.6667, 0.6667, 0.4379], ["Ga", 0.8333, 1.0, 0.4379], ["Ga", 0.6667, 0.1667, 0.4379], ["Ga", 0.8333, 0.5, 0.4379], ["Ga", 0.0, 0.8333, 0.4379], ["Ga", 1.0, 0.3333, 0.4379], ["N", 0.0, 0.5, 0.424], ["N", 0.1667, 0.8333, 0.424], ["N", 0.0, 0.0, 0.424], ["N", 0.1667, 0.3333, 0.424], ["N", 0.3333, 0.6667, 0.424], ["N", 0.3333, 0.1667, 0.424], ["N", 0.5, 0.5, 0.424], ["N", 0.6667, 0.8333, 0.424], ["N", 0.5, 0.0, 0.424], ["N", 0.6667, 0.3333, 0.424], ["N", 0.8333, 0.6667, 0.424], ["N", 0.8333, 0.1667, 0.424], ["Ga", 0.0, 0.5, 0.3817], ["Ga", 0.1667, 0.8333, 0.3817], ["Ga", 0.0, 0.0, 0.3817], ["Ga", 0.1667, 0.3333, 0.3817], ["Ga", 0.3333, 0.6667, 0.3817], ["Ga", 0.3333, 0.1667, 0.3817], ["Ga", 0.5, 0.5, 0.3817], ["Ga", 0.6667, 0.8333, 0.3817], ["Ga", 0.5, 0.0, 0.3817], ["Ga", 0.6667, 0.3333, 0.3817], ["Ga", 0.8333, 0.6667, 0.3817], ["Ga", 0.8333, 0.1667, 0.3817], ["N", 0.1667, 0.6667, 0.3679], ["N", 0.3333, 1.0, 0.3679], ["N", 0.1667, 0.1667, 0.3679], ["N", 0.3333, 0.5, 0.3679], ["N", 0.5, 0.8333, 0.3679], ["N", 0.5, 0.3333, 0.3679], ["N", 0.6667, 0.6667, 0.3679], ["N", 0.8333, 1.0, 0.3679], ["N", 0.6667, 0.1667, 0.3679], ["N", 0.8333, 0.5, 0.3679], ["N", 0.0, 0.8333, 0.3679], ["N", 1.0, 0.3333, 0.3679], ["H", 0.3333, 1.0, 0.3459], ["H", 0.1667, 0.1667, 0.3459], ["H", 0.3333, 0.5, 0.3459], ["H", 0.5, 0.8333, 0.3459], ["H", 0.6667, 0.6667, 0.3459], ["H", 0.6667, 0.1667, 0.3459], ["H", 0.8333, 0.5, 0.3459], ["H", 0.0, 0.8333, 0.3459], ["H", 1.0, 0.3333, 0.3459], ["Ga", 0.0015, 0.4981, 0.0011], ["Ga", 0.1635, 0.8259, 0.9999], ["Ga", 0.9986, 0.995, 0.0018], ["Ga", 0.1691, 0.3298, 0.0013], ["Ga", 0.3339, 0.6658, 0.0005], ["Ga", 0.3332, 0.1603, 0.0], ["Ga", 0.502, 0.4982, 0.0021], ["Ga", 0.6631, 0.8301, 0.0003], ["Ga", 0.4974, 0.9944, 0.998], ["Ga", 0.6706, 0.3318, 0.9974], ["Ga", 0.8354, 0.6678, 0.0], ["Ga", 0.8362, 0.1666, 0.0002], ["N", 0.1673, 0.664, 0.0147], ["N", 0.3314, 0.9935, 0.0133], ["N", 0.168, 0.1622, 0.0147], ["N", 0.3336, 0.4984, 0.014], ["N", 0.4986, 0.8321, 0.0144], ["N", 0.5023, 0.3287, 0.0132], ["N", 0.6687, 0.666, 0.0143], ["N", 0.8311, 0.9972, 0.0139], ["N", 0.666, 0.1625, 0.0123], ["N", 0.8339, 0.4999, 0.0133], ["N", 0.0013, 0.8312, 0.0144], ["N", 0.0032, 0.3321, 0.0146], ["Ga", 0.1669, 0.6666, 0.0562], ["Ga", 0.3332, 0.9988, 0.0555], ["Ga", 0.1672, 0.1661, 0.0564], ["Ga", 0.333, 0.5001, 0.0562], ["Ga", 0.4998, 0.8338, 0.056], ["Ga", 0.5008, 0.3322, 0.0556], ["Ga", 0.6675, 0.6672, 0.0562], ["Ga", 0.8326, 0.9997, 0.056], ["Ga", 0.6661, 0.1659, 0.055], ["Ga", 0.8329, 0.4999, 0.0556], ["Ga", 0.0004, 0.8328, 0.0563], ["Ga", 0.0005, 0.3333, 0.0563], ["N", 0.0, 0.5, 0.0699], ["N", 0.1667, 0.8333, 0.0699], ["N", 0.0, 0.0, 0.0699], ["N", 0.1667, 0.3333, 0.0699], ["N", 0.3333, 0.6667, 0.0699], ["N", 0.3333, 0.1667, 0.0699], ["N", 0.5, 0.5, 0.0699], ["N", 0.6667, 0.8333, 0.0699], ["N", 0.5, 0.0, 0.0699], ["N", 0.6667, 0.3333, 0.0699], ["N", 0.8333, 0.6667, 0.0699], ["N", 0.8333, 0.1667, 0.0699], ["Ga", 0.0, 0.5, 0.1122], ["Ga", 0.1667, 0.8333, 0.1122], ["Ga", 0.0, 0.0, 0.1122], ["Ga", 0.1667, 0.3333, 0.1122], ["Ga", 0.3333, 0.6667, 0.1122], ["Ga", 0.3333, 0.1667, 0.1122], ["Ga", 0.5, 0.5, 0.1122], ["Ga", 0.6667, 0.8333, 0.1122], ["Ga", 0.5, 0.0, 0.1122], ["Ga", 0.6667, 0.3333, 0.1122], ["Ga", 0.8333, 0.6667, 0.1122], ["Ga", 0.8333, 0.1667, 0.1122], ["N", 0.1667, 0.6667, 0.1261], ["N", 0.3333, 1.0, 0.1261], ["N", 0.1667, 0.1667, 0.1261], ["N", 0.3333, 0.5, 0.1261], ["N", 0.5, 0.8333, 0.1261], ["N", 0.5, 0.3333, 0.1261], ["N", 0.6667, 0.6667, 0.1261], ["N", 0.8333, 1.0, 0.1261], ["N", 0.6667, 0.1667, 0.1261], ["N", 0.8333, 0.5, 0.1261], ["N", 0.0, 0.8333, 0.1261], ["N", 1.0, 0.3333, 0.1261], ["Ga", 0.1667, 0.6667, 0.1683], ["Ga", 0.3333, 1.0, 0.1683], ["Ga", 0.1667, 0.1667, 0.1683], ["Ga", 0.3333, 0.5, 0.1683], ["Ga", 0.5, 0.8333, 0.1683], ["Ga", 0.5, 0.3333, 0.1683], ["Ga", 0.6667, 0.6667, 0.1683], ["Ga", 0.8333, 1.0, 0.1683], ["Ga", 0.6667, 0.1667, 0.1683], ["Ga", 0.8333, 0.5, 0.1683], ["Ga", 0.0, 0.8333, 0.1683], ["Ga", 1.0, 0.3333, 0.1683], ["N", 0.0, 0.5, 0.1822], ["N", 0.1667, 0.8333, 0.1822], ["N", 0.0, 0.0, 0.1822], ["N", 0.1667, 0.3333, 0.1822], ["N", 0.3333, 0.6667, 0.1822], ["N", 0.3333, 0.1667, 0.1822], ["N", 0.5, 0.5, 0.1822], ["N", 0.6667, 0.8333, 0.1822], ["N", 0.5, 0.0, 0.1822], ["N", 0.6667, 0.3333, 0.1822], ["N", 0.8333, 0.6667, 0.1822], ["N", 0.8333, 0.1667, 0.1822], ["Ga", 0.0, 0.5, 0.2245], ["Ga", 0.1667, 0.8333, 0.2245], ["Ga", 0.0, 0.0, 0.2245], ["Ga", 0.1667, 0.3333, 0.2245], ["Ga", 0.3333, 0.6667, 0.2245], ["Ga", 0.3333, 0.1667, 0.2245], ["Ga", 0.5, 0.5, 0.2245], ["Ga", 0.6667, 0.8333, 0.2245], ["Ga", 0.5, 0.0, 0.2245], ["Ga", 0.6667, 0.3333, 0.2245], ["Ga", 0.8333, 0.6667, 0.2245], ["Ga", 0.8333, 0.1667, 0.2245], ["N", 0.1667, 0.6667, 0.2383], ["N", 0.3333, 1.0, 0.2383], ["N", 0.1667, 0.1667, 0.2383], ["N", 0.3333, 0.5, 0.2383], ["N", 0.5, 0.8333, 0.2383], ["N", 0.5, 0.3333, 0.2383], ["N", 0.6667, 0.6667, 0.2383], ["N", 0.8333, 1.0, 0.2383], ["N", 0.6667, 0.1667, 0.2383], ["N", 0.8333, 0.5, 0.2383], ["N", 0.0, 0.8333, 0.2383], ["N", 1.0, 0.3333, 0.2383], ["H", 0.3333, 1.0, 0.2603], ["H", 0.1667, 0.1667, 0.2603], ["H", 0.3333, 0.5, 0.2603], ["H", 0.5, 0.8333, 0.2603], ["H", 0.6667, 0.6667, 0.2603], ["H", 0.6667, 0.1667, 0.2603], ["H", 0.8333, 0.5, 0.2603], ["H", 0.0, 0.8333, 0.2603], ["H", 1.0, 0.3333, 0.2603], ["O", 0.981, 0.637, 0.9163], ["Hf", 0.5439, 0.9066, 0.6728], ["Hf", 0.707, 0.0948, 0.7338], ["Hf", 0.5448, 0.302, 0.8844], ["Hf", 0.1413, 0.9876, 0.6684], ["O", 0.4812, 0.0113, 0.6457], ["O", 0.458, 0.2108, 0.8473], ["O", 0.1285, 0.9288, 0.9172], ["O", 0.3293, 0.8218, 0.9164], ["O", 0.7282, 0.1237, 0.7788], ["O", 0.0037, 0.5214, 0.6465], ["Hf", 0.6841, 0.442, 0.733], ["O", 0.5346, 0.1192, 0.9004], ["O", 0.6346, 0.9394, 0.9155], ["Hf", 0.776, 0.0528, 0.8214], ["Ge", 0.0082, 0.151, 0.9484], ["Ge", 0.0345, 0.0073, 0.8097], ["O", 0.9754, 0.8002, 0.7384], ["O", 0.7859, 0.828, 0.7544], ["Hf", 0.1257, 0.7132, 0.8262], ["O", 0.813, 0.5402, 0.6978], ["O", 0.9869, 0.9938, 0.9617], ["O", 0.6955, 0.382, 0.806], ["O", 0.0158, 0.5, 0.9617], ["O", 0.9903, 0.3517, 0.7587], ["Ge", 0.2809, 0.1059, 0.7378], ["O", 0.1118, 0.8279, 0.6427], ["O", 0.621, 0.8006, 0.9617], ["O", 0.8217, 0.7429, 0.9082], ["O", 0.6909, 0.7052, 0.6988], ["O", 0.1766, 0.2933, 0.9615], ["Hf", 0.0942, 0.411, 0.8291], ["O", 0.405, 0.2548, 0.7541], ["Hf", 0.1814, 0.5518, 0.7666], ["O", 0.0331, 0.16, 0.9117], ["O", 0.2952, 0.1035, 0.6993], ["O", 0.2757, 0.9451, 0.746], ["O", 0.7296, 0.6612, 0.8043], ["O", 0.1069, 0.0723, 0.7446], ["O", 0.8318, 0.5626, 0.762], ["Ge", 0.9835, 0.789, 0.935], ["O", 0.7088, 0.3354, 0.9589], ["Hf", 0.5455, 0.7035, 0.7265], ["Ge", 0.4863, 0.8224, 0.937], ["Ge", 0.9328, 0.9416, 0.7313], ["O", 0.2086, 0.3824, 0.6472], ["O", 0.8255, 0.2175, 0.9064], ["O", 0.8836, 0.1939, 0.961], ["O", 0.0268, 0.5289, 0.798], ["Hf", 0.3667, 0.3342, 0.9354], ["O", 0.8362, 0.7005, 0.9602], ["O", 0.8886, 0.2754, 0.8199], ["O", 0.9008, 0.097, 0.7348], ["Hf", 0.3872, 0.426, 0.77], ["O", 0.119, 0.8163, 0.6934], ["O", 0.5559, 0.4576, 0.9124], ["O", 0.993, 0.0038, 0.6432], ["Ge", 0.8488, 0.004, 0.6648], ["O", 0.2155, 0.1095, 0.8123], ["O", 0.3127, 0.1327, 0.6458], ["O", 0.0715, 0.4537, 0.9106], ["O", 0.2531, 0.9059, 0.8395], ["Hf", 0.8345, 0.6048, 0.8813], ["O", 0.0971, 0.2974, 0.8603], ["Ge", 0.847, 0.7222, 0.7752], ["Hf", 0.47, 0.9005, 0.7846], ["O", 0.1259, 0.6411, 0.7346], ["O", 0.378, 0.6867, 0.6457], ["O", 0.8569, 0.1518, 0.6478], ["O", 0.6264, 0.3287, 0.6463], ["O", 0.7596, 0.4078, 0.8955], ["O", 0.5016, 0.4941, 0.9626], ["O", 0.5943, 0.8855, 0.8103], ["Hf", 0.6378, 0.5431, 0.6748], ["O", 0.5015, 0.5186, 0.6419], ["O", 0.8999, 0.974, 0.8333], ["O", 0.2078, 0.3438, 0.7448], ["O", 0.5688, 0.9027, 0.7462], ["O", 0.4656, 0.429, 0.8078], ["O", 0.7318, 0.9883, 0.6944], ["Hf", 0.8566, 0.3738, 0.9312], ["O", 0.9952, 0.1275, 0.7901], ["O", 0.7171, 0.2866, 0.7424], ["O", 0.2871, 0.4024, 0.9069], ["O", 0.431, 0.5267, 0.6936], ["Ge", 0.6707, 0.079, 0.8942], ["O", 0.6937, 0.063, 0.8575], ["Hf", 0.4913, 0.1816, 0.6732], ["O", 0.3421, 0.1526, 0.96], ["Ge", 0.358, 0.5276, 0.6605], ["O", 0.5642, 0.0809, 0.6987], ["O", 0.1329, 0.7937, 0.9599], ["O", 0.4431, 0.7664, 0.7004], ["Ge", 0.1154, 0.33, 0.8968], ["O", 0.3626, 0.1929, 0.9065], ["Ge", 0.3484, 0.074, 0.8253], ["Hf", 0.6323, 0.6525, 0.9335], ["O", 0.4682, 0.9657, 0.9583], ["O", 0.2243, 0.4375, 0.7971], ["O", 0.3243, 0.6762, 0.9607], ["Ge", 0.6356, 0.4905, 0.8188], ["O", 0.4861, 0.6782, 0.9176], ["O", 0.6522, 0.4984, 0.8568], ["O", 0.3888, 0.6119, 0.7564], ["O", 0.1685, 0.5919, 0.8482], ["Ge", 0.043, 0.222, 0.7571], ["Hf", 0.3338, 0.0122, 0.9279], ["Hf", 0.8279, 0.3463, 0.7854], ["O", 0.6864, 0.8678, 0.6464], ["Ge", 0.1303, 0.7964, 0.7312], ["O", 0.8149, 0.6487, 0.6461], ["Hf", 0.9686, 0.6433, 0.6688], ["Hf", 0.1652, 0.6427, 0.9335], ["O", 0.5687, 0.5325, 0.7465], ["O", 0.9605, 0.9663, 0.6927], ["O", 0.0061, 0.8449, 0.7942], ["O", 0.2729, 0.7396, 0.7897], ["O", 0.4448, 0.0558, 0.7972], ["O", 0.9564, 0.6682, 0.8485], ["O", 0.5508, 0.357, 0.6976]]}, "definitions": "The barrier for holes is the channel's valence edge less the insulator's, and that for electrons is the insulator's conduction edge less the channel's. By our own rule, the glass's valence edge passes over one filled level for every 20 anions, which in oxides usually puts it 0.2 to 0.7 eV under the highest, and with nitrogen can put it further. Its conduction edge passes over up to as many empty levels that are spread over fewer than ten atoms.", "run_times": ["r²SCAN and HSE06 on the channel's crystal (4 atoms): 11 s on 16 vCPUs (Intel Xeon).", "melt, quench and vibrations of the glass with PET-MAD, 6 runs (105 atoms): 2,201 to 2,334 s each on 4 vCPUs (AMD EPYC).", "r²SCAN relaxation of the glass in the DFT code, 6 runs (105 atoms): 218 to 777 s each on 16 vCPUs (AMD EPYC, Intel Xeon).", "levels of the glass in the DFT code, once with HSE06 and twice with dielectric-dependent PBE0, 6 runs (105 atoms): 454 to 1,635 s each on 16 vCPUs (AMD EPYC, Intel Xeon).", "melt and quench of the insulator on the channel with PET-MAD, 10 runs (288 atoms): 1,065 to 1,591 s each on 16 vCPUs (AMD EPYC).", "r²SCAN relaxation of the stack in the DFT code, 10 runs (378 atoms): 314 to 1,079 s each on 16 vCPUs (AMD EPYC, Intel Xeon)."]}